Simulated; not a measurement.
{"formula": "TiNBr", "space_group": "Pmmn", "property": "point defect", "of": {"defect": "Fe on Ti's site"}, "method": {"name": "HSE06 supercell at one k-point, with the atoms held where r²SCAN+rVV10 left them after a search in PBEsol, and corrected for its size", "program": "VASP 6.6.1, with our DFT code for the band gap and the permittivities, our DFT code for the step to the valence-band top, and pydefect 0.10.1 for the correction", "known_error": "Twelve levels of V to Ni in five semiconductors, none an oxide or halide, lay 0.2 eV too near the valence band on average and up to 0.75. Any check of this hybrid's levels against measurement, here or in the notes, used r²SCAN's step from the supercell's highest filled level to the valence-band top. None was repeated with the hybrid's own step, which is used here. That step is calculated in our DFT code, and is taken to be the same in VASP."}, "notes": ["Charges from +4 to −4 were calculated, in a supercell of 48 atoms whose images lie 10.3 Å apart. There, at one mean-value k-point, away from Γ, VASP relaxed 47 defect structures with PBEsol, and then, with r²SCAN+rVV10, the best at each charge that the defect held. A relaxation stops, often at its first step in the second functional, once it is predicted to gain under 4 meV more in the first or 8 meV in the second, and that gain is counted. One that runs out of steps may have up to 50 meV left. The size correction (after Kumagai and Oba) uses a static permittivity of 5 to 78 by axis.", "Only the nearest neighbours are listed, so longer bonds may be left out."], "caution": "Some of these results are doubtful; see the notes after them.", "values": {"host_band_gap_eV": 1.6, "stable_charges": null, "transition_levels": [{"charges": "+3/-1", "above_valence_band_eV": null, "below_conduction_band_eV": null}, {"charges": "-1/-2", "above_valence_band_eV": 1.53, "below_conduction_band_eV": 0.07}]}, "structure": {"origin_choice": 2, "cell": {"a": 3.354, "b": 3.913, "c": 8.333}, "sites": [["Ti", "2a", 0.25, 0.25, 0.0903], ["N", "2b", 0.25, 0.75, 0.041], ["Br", "2b", 0.25, 0.75, 0.6718]], "relaxed_in": "r²SCAN+rVV10", "starting_structure": "a measured one from the Crystallography Open Database"}, "ground_state": {"method": "r²SCAN+rVV10", "program": "our DFT code", "energy_above_hull_meV_per_atom": 0, "magnetic_order": "none"}, "notes_on_the_results": {"notes": ["VASP then ran HSE06 on eight of the defect's structures and on the perfect cell, with the atoms held. Those are the states that were stable in r²SCAN or might become so, with any other spin that lay lowest in PBEsol but that neither of the two could hold, and the hybrid hasn't tested any other charge. The valence-band top is the perfect cell's highest level, moved by HSE06's own step from its k-point to the true top, and the gap of 1.6 eV is HSE06's by our DFT code. The step from the perfect cell's highest filled level to the valence-band top is 0.39 eV, by two HSE06 runs in our DFT code on r²SCAN+rVV10's structures: the perfect supercell at its one k-point, and the crystal's own cell on a k-mesh. Having only one k-point shifts that level, usually downwards through the exact exchange, and counting the step from it cancels that error.", "As the Fermi level rises through the gap, the defect's charge seems to go from +3 to −1, then −2. (+3/−1) isn't settled: at a charge of +2, a further electron may well be held like the one before it, but this method can't show by how much. Whatever that state's energy, the charges +3 and +1 cross 0.68 eV above the valence-band top and 0.92 eV below the conduction-band bottom. The charge of −1 may not be stable at all, since the state at a charge of +2 may lie lower. (−1/−2) lies 1.53 eV above the valence-band top and 0.07 eV below the conduction-band bottom.", "At a charge of −2, with four unpaired electrons and 88% of the atoms' spin on one Fe, it has 4 N at 2.04 to 2.12 Å and 2 Br at 2.59 Å, where Ti had 4 N at 2.00 Å and 2 Br at 2.60 Å. At a charge of −1, with five unpaired electrons and 84% of the atoms' spin on one Fe, it has 4 N at 2.02 to 2.08 Å and 2 Br at 2.60 Å, where Ti had 4 N at 2.00 Å and 2 Br at 2.60 Å. At a charge of +3, with three unpaired electrons and 74% of the atoms' spin on one Fe, it has 4 N at 1.86 to 2.38 Å and 2 Br at 2.39 to 2.46 Å, where Ti had 4 N at 2.00 Å and 2 Br at 2.60 Å, and lies 0.6 Å off the site, and one N atom has moved 1.4 Å off its site, and two N have formed a bond of 1.24 Å.", "At a charge of +3, HSE06 leaves a force of 1.2 eV/Å, net of any in the perfect cell, on an atom, so that state might gain up to some tenths of an eV by relaxing.", "Where this defect's charge is +4 or +3, an atom has left its site, or a carrier lies some way off, so the defect has no clear centre. The size correction's point charge is then put at whichever of several places, among the defect's parts, makes the correction largest. One point charge describes so extended a defect only roughly, so those energies and their levels are less sure.", "Where Fe has a partly filled d or f shell, its levels are less sure, since its structures and spins come from semilocal functionals, and a hybrid too can misplace such a shell. That near the conduction-band bottom, and at so high a charge, (−1/−2) may not lie in the gap at all, given the error of the correction for the cell's size.", "These further numbers aren't settled. Another state at a charge of +2 isn't counted, since some of the charge is in a band. If it is counted, then by HSE06's own states, at +4, +3, +2, +1, 0, −1 and −2, (+3/−1) lies 0.42 eV above the valence-band top, and (+3/+2) lies 0.04 eV inside the conduction band. The energy of so spread a hole depends on the cell. At its one k-point, the perfect crystal's highest filled level lies 0.39 eV below the valence-band top, and the hole gains up to 0.15 eV by exchange with itself.", "At least one of VASP's SCFs in the hybrid diverged. Our script discards such an SCF and tries again, with gentler mixing or else by direct minimisation (ALGO = All), which the inputs here may not show. A retry can fail too, or end in an electronic state that isn't the lowest.", "The remaining notes are on the crystal's structure and ground state.", "At its size, the gap in r²SCAN+rVV10 is typically 20 to 40% too narrow, by our tests, and can be under half the real one."]}, "run_times": {"this_property": ["Our DFT code, r²SCAN single point, 2 runs (6 atoms): 5 s (336 k-points) and 7 s (80 k-points) on 4 vCPUs.", "Our DFT code, r²SCAN single point with band energies, 2 runs (6 atoms, 210 k-points): 4 s (bands at 12 k-points) and 13 s (bands at 219 k-points) on 4 vCPUs.", "Our DFT code, HSE06 single point (6 atoms, 128 k-points): 12 s on 16 vCPUs (Intel Xeon).", "Our DFT code, r²SCAN single point with band energies (6 atoms, 216 k-points, bands at 4 k-points): 7 s on 4 vCPUs (Intel Xeon).", "Our DFT code, r²SCAN DFPT Γ-point phonons, permittivity and Born charges with their ground state (6 atoms, 210 k-points, 1,666-point k-mesh for the density and further k-points of its own for the field's response): 2.3 min on 16 vCPUs (Intel Xeon).", "pydefect, finite-size charge corrections, 64 runs: 2 to 4 s each on 4 vCPUs, summing to 2.5 min.", "Our DFT code, HSE06 single point of the perfect supercell for the step to the valence-band top (48 atoms, 1 k-point): 18 s on 16 vCPUs (Intel Xeon).", "Our DFT code, HSE06 single point with band edges for the step to the valence-band top (6 atoms, 168 k-points): 27 s on 16 vCPUs (Intel Xeon).", "Its runs, timed or not, include those on the perfect crystal, and the semilocal search for the defect's structures."]}}